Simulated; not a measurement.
{"formula": "NaOH", "space_group": "Cmcm", "property": "electric field gradients and quadrupole couplings", "method": {"name": "r²SCAN+rVV10", "program": "dft", "known_error": "In our tests on 74 crystals, 83 quadrupole couplings of various elements lay typically 10% from the measured ones, and within 25% four times in five, though small ones can be far off."}, "notes": ["The gradients are for atoms at rest. Vzz is the tensor's principal value of largest size. A coupling is the size of eQVzz/h, for the isotope's tabulated quadrupole moment Q (Stone, IAEA, INDC(NDS)-0833, 2021).", "Our tests had no ²H. Where water or a CH₃, NH₃ or NH₄ group turns, a measured coupling is an average, and can be far smaller.", "The remaining notes are on the crystal's structure and ground state.", "A real form can lie above another if it is made at high pressure or temperature. DFT can also misrank two forms, as r²SCAN puts rutile above anatase, and hcp Co above bcc.", "The gap in r²SCAN+rVV10 is typically 20 to 30% too narrow, by our tests."], "structure": {"cell": {"a": 3.368, "b": 10.839, "c": 3.357}, "sites": [["Na", "4c", 0, 0.1597, 0.25], ["O", "4c", 0, 0.3697, 0.25], ["H", "4c", 0, 0.4585, 0.25]], "relaxed_in": "r²SCAN+rVV10", "starting_structure": "a calculated one from the Materials Project"}, "values": {"sites": {"Na": {"Vzz_1e21_V_per_m2": 1.63, "asymmetry": 0.02, "Vzz_axis": "along b (towards a neighbouring O)", "isotope": "23Na", "quadrupole_coupling_size_MHz": 4.11, "highest_NQR_line_MHz": 2.05}, "O": {"Vzz_1e21_V_per_m2": 14.5, "asymmetry": 0.01, "isotope": "17O", "quadrupole_coupling_size_MHz": 8.99, "highest_NQR_line_MHz": 2.7}, "H": {"Vzz_1e21_V_per_m2": 4.63, "asymmetry": 0.01, "isotope": "2H", "quadrupole_coupling_size_MHz": 0.32, "highest_NQR_line_MHz": 0.241}}}, "ground_state": {"method": "r²SCAN+rVV10", "program": "dft", "energy_above_hull_meV_per_atom": 12, "magnetic_order": "none"}, "notes_on_the_results": {"notes": ["The remaining notes are on the crystal's structure and ground state.", "The crystal lies 12 meV per atom above another structure of this formula, one from the Materials Project in space group Pbcm."]}, "run_times": {"this_property": ["r²SCAN+rVV10 single point with electric field gradients (6 atoms, 648 k-points): 7 s on 4 vCPUs (AMD EPYC)."]}}